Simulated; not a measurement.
{"formula": "CeMgSn", "space_group": "Pnma", "property": "relaxed structure and formation energy", "method": {"name": "r²SCAN", "program": "dft", "known_error": "On alloys and other crystals with few anions or none in our tests, it missed measured formation enthalpies by 0.05 eV per atom and volumes by 1.5% on average."}, "notes": ["A learned potential took the relaxation's first steps, and DFT finished it. No distortion of lower symmetry was looked for, except any that an order of spins or orbitals brings, so the crystal may be unstable against one.", "The values with spin–orbit coupling rest on a further run, with no atom moved and the spins started along c. All the others leave it out.", "The hull is built from a list of measured and predicted phases of these elements, in the same method. Most of those were relaxed by a learned potential and then loosely by DFT, which in a few left the potential's cell as it was.", "The states at the Fermi level are averaged over about 0.1 eV.", "The formation energy is relative to fcc Ce, hcp Mg and grey Sn.", "r²SCAN leaves the 4f electron of trivalent Ce at the Fermi level, which can make an insulator a metal. A partly filled 4f shell has several states in r²SCAN, and a calculation can end in one that is up to 0.1 eV per atom above the lowest. r²SCAN puts grey tin, the reference for Sn, about 0.1 eV per atom too far below white tin, the metal (against the real difference in Mehl et al., arXiv:2010.07168). So a metal's formation energy can be about 0.1 eV too high for each Sn atom, as our fit to measured intermetallics also finds, with a wide scatter. That changes its energy above the hull only where elemental Sn is a competing phase.", "r²SCAN can give a metal moments that are too large, or that the real one lacks, and can choose the wrong order.", "The moment on Ce is the spin alone, without the orbital moment, which opposes the spin and is usually larger."], "caution": "Some of these results are doubtful; see the notes after them.", "values": {"formation_energy_eV_per_atom": -0.629, "energy_above_hull_meV_per_atom": 7, "cohesive_energy_eV_per_atom": 3.61, "band_gap_eV": 0.0, "states_at_fermi_level_per_eV_per_atom": 0.38, "unenhanced_sommerfeld_coefficient_mJ_per_K2_per_mol_of_atoms": 0.89, "density_g_per_cm3": 5.66, "volume_Å3_per_atom": 27.7, "magnetic_order": "ferromagnetic", "kind_of_order_is_decided_in_this_method": false, "net_moment_μB_per_formula_unit": 1.92, "formation_energy_with_spin_orbit_eV_per_atom": -0.628, "band_gap_with_spin_orbit_eV": 0.0, "states_at_fermi_level_with_spin_orbit_per_eV_per_atom": 0.39, "dimensions_of_bonding": 3, "is_polar": false, "nearest_neighbours_Å": {"Mg–Sn": 2.91, "Ce–Sn": 3.33}, "neighbours": {"Ce": "5 Sn (2 at 3.33, 1 at 3.37 and 2 at 3.38 Å), 6 Mg (2 at 3.57, 3 at 3.62 and 1 at 3.68 Å) and 2 Ce at 3.97 Å", "Mg": "4 Sn (2 at 2.91, 1 at 3.01 and 1 at 3.03 Å), 2 Mg at 3.55 Å and 6 Ce (2 at 3.57, 3 at 3.62 and 1 at 3.68 Å)", "Sn": "4 Mg (2 at 2.91, 1 at 3.01 and 1 at 3.03 Å) and 5 Ce (2 at 3.33, 1 at 3.37 and 2 at 3.38 Å)"}, "lowest_mixture_of_other_formulas": [{"formula": "Ce4Mg7Sn6", "space_group": "C2/m", "share_of_atoms": 0.515, "formation_energy_eV_per_atom": -0.571, "structure_is_by_analogy": true}, {"formula": "Ce4Sn3", "space_group": "I-43d", "share_of_atoms": 0.353, "formation_energy_eV_per_atom": -0.813, "structure_is_by_analogy": true}, {"formula": "CeMg12", "space_group": "I4/mmm", "share_of_atoms": 0.131, "formation_energy_eV_per_atom": -0.043, "structure_is_from": "the Materials Project"}], "energy_above_that_mixture_meV_per_atom": -42}, "structure": {"cell": {"a": 7.879, "b": 4.646, "c": 9.079}, "sites": [["Ce", "4c", 0.0189, 0.25, 0.1769], ["Mg", "4c", 0.1529, 0.25, 0.5647], ["Sn", "4c", 0.2766, 0.25, 0.8812]], "relaxed_in": "r²SCAN", "before_relaxation": {"source": "a calculated one from the Materials Project", "space_group": "Pnma", "cell": {"a": 7.905, "b": 4.673, "c": 8.962}, "sites": [["Ce", "4c", 0.0155, 0.25, 0.1791], ["Mg", "4c", 0.1537, 0.25, 0.5661], ["Sn", "4c", 0.2781, 0.25, 0.8837]]}}, "measured": ["The measured magnetic order is antiferromagnetic, in an incommensurate sine-wave pattern, by neutron diffraction, on a powder, at low temperature (Lemoine et al., Journal of Magnetism and Magnetic Materials, 2011).", "The measured Néel temperature is 10.9 K, by magnetic susceptibility, on a polycrystal (Yartys et al., Chemistry of Materials, 2024).", "A real order can be non-collinear, or repeat over a longer distance than any of the few arrangements that are calculated."], "notes_on_the_results": {"notes": ["A like structure relaxes to a lower minimum, which may have another magnetic order, so the kind of order isn't decided.", "The crystal lies 7 meV per atom above another structure of this formula, one from the Materials Project in space group Pnma, which starts out like this one and relaxes to a lower minimum. That structure has a formation energy of −0.636 eV per atom and 27.6 Å³ per atom, and is listed with 12 atoms in its primitive cell. On its own mesh of k-points, that structure's gap is zero in r²SCAN.", "The lower structure of this formula is probably the crystal itself, calculated on other k-points, so the energy above the hull may be only their error."]}, "run_times": {"relaxation_and_ground_state": ["r²SCAN single point, 2 runs (12 atoms): 52 s (144 k-points, light settings) and 4.7 min (45 k-points, spin-polarised) on 4 vCPUs (AMD EPYC).", "r²SCAN single point, 14 runs (spin-polarised): from 69 s (24 atoms, 72 k-points, light settings) to 56 min (24 atoms, 80 k-points, light settings) on 16 vCPUs (AMD EPYC), summing to 2.3 h.", "r²SCAN single point (48 atoms, 72 k-points, spin-polarised, light settings): 44 min on 32 vCPUs (Intel Xeon).", "r²SCAN relaxation, with its SCF unconverged, 2 runs (spin-polarised): 2.9 min (12 atoms, 120 k-points) and 3.3 min (24 atoms, 56 k-points) on 16 vCPUs (AMD EPYC).", "r²SCAN relaxation, 2 runs (spin-polarised): 12 min (24 atoms, 128 k-points, 4 steps) and 12 min (12 atoms, 120 k-points, 5 steps) on 16 vCPUs (AMD EPYC).", "r²SCAN relaxation, 2 runs (24 atoms, 56 k-points, spin-polarised): 14 min (5 steps) and 31 min (4 steps) on 32 vCPUs (AMD EPYC).", "r²SCAN relaxation, stopped by an error (24 atoms, 56 k-points, spin-polarised): 7.7 min on 16 vCPUs (AMD EPYC).", "r²SCAN single point with band energies, 3 runs (12 atoms, 280 k-points, spin-polarised): from 5.3 min (bands at 4 k-points) to 6.5 min (bands at 7 k-points) on 16 vCPUs (AMD EPYC), summing to 17 min.", "r²SCAN single point with density of states (12 atoms, 72 k-points, 576-point k-mesh for the density of states, spin-polarised): 2.7 min on 16 vCPUs (AMD EPYC).", "r²SCAN+SOC single point with density of states (12 atoms, 72 k-points, 576-point k-mesh for the density of states): 19 min on 16 vCPUs (AMD EPYC).", "Together these used 106 vCPU-hours."]}}